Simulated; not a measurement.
{"material": "amorphous Si₇₀Al₁₃Zr₉Y₈ oxynitride with 38% N", "nominal_atomic_percent": {"Al": 5.01, "N": 23.34, "O": 38.08, "Si": 27.0, "Y": 3.09, "Zr": 3.47}, "how_its_cells_were_made": "The learned potential PET-MAD-S 1.6 cooled 6 melts of about 100 atoms (starting temperature 3800 to 4400 K) at 84 to 96 K/ps, with its pressure corrected to DFT's, to 45% of their starting temperature, and then to 300 K in a few ps. VASP, in r²SCAN+rVV10 without spin, then relaxed each glass's atoms and volume at 0 K. Springs kept the hot anions from pairing. So fast a quench leaves more disorder than a real glass has, and the composition may really crystallise or unmix.", "cell": "Number 1 of 6. One cell's values scatter about the glass's.", "atoms_in_the_cell": {"Al": 5, "N": 24, "O": 38, "Si": 27, "Y": 3, "Zr": 4}, "structure": {"method": "A learned potential's quench, last relaxed in r²SCAN+rVV10 by our DFT code.", "cubic_cell_side_angstrom": 10.618, "positions_angstrom": {"Al": [[2.07, 6.81, 3.76], [6.97, 3.05, 6.9], [0.66, 10.25, 10.21], [4.33, 2.68, 6.27], [1.63, 3.7, 6.7]], "N": [[7.34, 6.38, 9.61], [0.15, 4.79, 6.86], [0.13, 1.83, 4.43], [0.86, 7.33, 7.11], [5.74, 7.84, 5.09], [9.53, 0.31, 6.48], [3.52, 6.76, 4.81], [7.04, 3.57, 3.41], [7.85, 9.74, 2.05], [9.69, 1.58, 1.73], [4.44, 2.06, 10.4], [1.81, 2.56, 2.74], [9.89, 4.1, 3.01], [5.73, 1.13, 2.72], [5.0, 4.89, 9.4], [5.75, 4.6, 1.01], [5.14, 9.93, 0.9], [8.43, 8.22, 6.6], [8.63, 2.81, 6.07], [6.65, 7.46, 1.25], [2.98, 4.22, 0.63], [8.66, 5.39, 5.19], [1.52, 10.09, 7.21], [4.49, 6.82, 7.56]], "O": [[7.02, 10.07, 5.94], [8.31, 5.99, 2.65], [4.24, 3.63, 2.94], [2.71, 0.72, 5.01], [4.71, 7.36, 10.38], [3.15, 4.13, 7.51], [2.48, 10.34, 2.56], [7.05, 0.95, 0.22], [1.75, 5.7, 9.09], [8.06, 4.58, 7.65], [5.86, 2.16, 5.4], [4.29, 1.52, 7.62], [2.78, 8.39, 8.91], [8.09, 1.15, 4.17], [3.69, 9.11, 6.26], [0.45, 5.17, 0.58], [7.0, 2.01, 8.31], [5.71, 5.76, 3.44], [8.15, 8.09, 4.0], [9.39, 7.66, 1.4], [0.34, 6.7, 4.11], [0.08, 0.83, 8.99], [1.11, 2.05, 7.05], [9.76, 10.1, 0.37], [0.34, 8.78, 9.29], [2.69, 3.12, 5.31], [1.6, 9.02, 4.65], [5.44, 4.12, 6.79], [4.36, 7.85, 2.5], [2.23, 0.26, 10.6], [9.73, 6.19, 8.89], [8.7, 3.95, 10.08], [5.22, 9.36, 8.69], [2.02, 5.28, 2.89], [1.59, 7.85, 2.35], [1.13, 3.23, 9.53], [10.46, 9.83, 2.93], [7.98, 10.04, 8.64]], "Si": [[6.56, 0.13, 1.58], [5.72, 4.35, 2.67], [7.26, 8.52, 5.33], [6.64, 1.94, 3.92], [4.57, 3.78, 0.0], [8.39, 5.2, 9.16], [10.55, 2.56, 2.81], [7.98, 7.83, 2.29], [4.35, 8.02, 8.84], [1.84, 1.98, 4.4], [1.36, 9.3, 3.02], [0.3, 0.67, 7.38], [2.74, 3.97, 2.31], [9.26, 1.5, 5.25], [6.03, 5.96, 10.56], [4.51, 5.08, 7.83], [2.41, 9.92, 5.75], [1.41, 8.58, 8.08], [1.6, 4.55, 10.28], [0.54, 5.98, 8.07], [9.16, 4.33, 6.4], [4.32, 7.62, 6.04], [5.2, 8.26, 1.16], [4.89, 7.05, 3.83], [8.25, 9.88, 7.05], [8.4, 4.66, 3.64], [9.39, 10.53, 1.92]], "Y": [[8.7, 8.22, 9.89], [2.56, 1.73, 9.01], [8.92, 1.88, 10.14]], "Zr": [[3.78, 0.78, 1.5], [9.84, 7.01, 5.68], [10.43, 6.0, 2.18], [5.75, 0.73, 9.12]]}}, "density": {"method": "The volume that VASP's r²SCAN+rVV10 gave after the learned potential's quench.", "known_error": "It was 4% from the measured density (root mean square) in 45 oxide glasses and dense films.", "g_per_cm3": 3.42}, "thermal_conductivity": {"method": "Calculated by the harmonic theory of Allen and Feldman, in r²SCAN+rVV10 without spin, by our plane-wave PAW DFT code. That relaxed the cell's atoms again at its volume, to 0.003 eV/Å, and found its force constants by perturbation theory, at 500 eV and Γ. They were interpolated to 4×4×4 wavevectors, with the long-ranged forces of the Born charges. A mode's diffusivity sums its couplings to the others by the heat flux, and we gave that sum's delta function a Gaussian's standard deviation of 1.5 meV, which is four spacings of the lower half of the modes. The modes have Bose–Einstein statistics, and the structure is frozen at every temperature. Anharmonicity, the long free paths of sound waves, any electrons' heat and a film's interfaces are left out.", "known_error": "It usually reads low, and it failed its check on films. For about 55 bulk oxide glasses at room temperature, it gave a median 0.8 of the measured value, and 0.65 to 1.1 for eight in ten. About a quarter of those were measured as diffusivities, which we multiplied by our own heat capacities. For 19 oxide and nitride films the median was 0.8 too, but that range was 0.5 to 1.6, and it predicted the changes between one laboratory's films no better than assuming none. In–Zn and In–Ga–Zn oxides read 0.45 to 0.75, and no oxide of Hf or Zr could be checked. Other temperatures are nearly unchecked, and the cold values can be much lower still, as Si₃N₄'s was at 100 K.", "at_300_k_w_per_m_k": 1.05, "along_x_y_and_z_at_300_k_w_per_m_k": [1.1, 1.04, 1.01], "by_temperature_w_per_m_k": {"100 K": 0.449, "150 K": 0.672, "200 K": 0.838, "250 K": 0.961, "300 K": 1.05, "400 K": 1.18, "500 K": 1.25, "600 K": 1.3}}, "dielectric_response": {"method": "Perturbation theory in r²SCAN+rVV10 by our DFT code, on a shifted 2×2×2 mesh, with the ions' part from the harmonic modes at Γ. One soft mode can dominate that part in a cell.", "known_error": "These weren't themselves checked against measurements. In 356 oxide cells both constants were a median 2% above those of a method in VASP, whose static constant erred by about 25% against measured oxides. That one was 1.6 to 1.8 times too high for five of nine films with much La or Zr, and only 0.4 to 0.6 of the four highest measured constants, those of Nb₂O₅, SrTa₂O₆, LaLuO₃ and a bismuth borate.", "electronic_dielectric_constant": 3.52, "static_dielectric_constant": 10.9, "mean_born_charges_e": {"Al": 3.0, "N": -2.36, "O": -2.03, "Si": 3.31, "Y": 3.7, "Zr": 4.62}}, "run_times": ["r²SCAN+rVV10 relaxation, perturbation theory with a field and Allen–Feldman sums in our DFT code (101 atoms): 411 s on 16 vCPUs (AMD EPYC)."]}